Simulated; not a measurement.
{"formula": "C3H7N9O", "space_group": "P2_1/c", "property": "electric field gradients and quadrupole couplings", "method": {"name": "r²SCAN+rVV10", "program": "dft", "known_error": "In our tests on 74 crystals, 83 quadrupole couplings of various elements lay typically 10% from the measured ones, and within 25% four times in five, though small ones can be far off."}, "notes": ["The gradients are for atoms at rest. Vzz is the tensor's principal value of largest size. A coupling is the size of eQVzz/h, for the isotope's tabulated quadrupole moment Q (Stone, IAEA, INDC(NDS)-0833, 2021). A site's number counts its element's sites in the structure's order.", "Our tests had no ²H, and no ¹⁴N in a molecule. Where water or a CH₃, NH₃ or NH₄ group turns, a measured coupling is an average, and can be far smaller.", "The remaining notes are on the crystal's structure and ground state.", "In a crystal of molecules, the gap in r²SCAN+rVV10 was typically 35 to 45% narrower than by G₀W₀ in our tests."], "caution": "Some of these results are doubtful; see the notes after them.", "structure": {"cell": {"a": 3.522, "b": 13.552, "c": 15.13, "beta": 89.61}, "sites": [["C", "4e", 0.0601, 0.1282, 0.2471], ["C", "4e", 0.213, 0.1673, 0.3273], ["C", "4e", 0.3829, 0.2217, 0.919], ["H", "4e", 0.171, 0.5177, 0.9159], ["H", "4e", 0.1859, 0.6308, 0.958], ["H", "4e", 0.3114, 0.6918, 0.819], ["H", "4e", 0.3197, 0.5724, 0.7818], ["H", "4e", 0.3074, 0.0738, 0.9191], ["H", "4e", 0.3417, 0.1108, 0.6424], ["H", "4e", 0.4474, 0.6263, 0.4882], ["O", "4e", 0.2139, 0.2325, 0.8386], ["N", "4e", 0.0665, 0.0327, 0.2245], ["N", "4e", 0.1086, 0.5903, 0.9034], ["N", "4e", 0.096, 0.5304, 0.3548], ["N", "4e", 0.1018, 0.6836, 0.3154], ["N", "4e", 0.1966, 0.6195, 0.3783], ["N", "4e", 0.3659, 0.1216, 0.3929], ["N", "4e", 0.3755, 0.6188, 0.8349], ["N", "4e", 0.4354, 0.1322, 0.9502], ["N", "4e", 0.4797, 0.1925, 0.4533]], "relaxed_in": "r²SCAN+rVV10", "starting_structure": "a measured one from the Crystallography Open Database"}, "values": {"sites": {"C1": {"Vzz_1e21_V_per_m2": 0.81, "asymmetry": 0.8}, "C2": {"Vzz_1e21_V_per_m2": 3.0, "asymmetry": 0.73}, "C3": {"Vzz_1e21_V_per_m2": -2.96, "asymmetry": 0.46}, "H1": {"Vzz_1e21_V_per_m2": 3.02, "asymmetry": 0.18, "isotope": "2H", "quadrupole_coupling_size_MHz": 0.209, "highest_NQR_line_MHz": 0.166}, "H2": {"Vzz_1e21_V_per_m2": 2.87, "asymmetry": 0.19, "isotope": "2H", "quadrupole_coupling_size_MHz": 0.198, "highest_NQR_line_MHz": 0.158}, "H3": {"Vzz_1e21_V_per_m2": 2.31, "asymmetry": 0.06, "isotope": "2H", "quadrupole_coupling_size_MHz": 0.159, "highest_NQR_line_MHz": 0.122}, "H4": {"Vzz_1e21_V_per_m2": 2.45, "asymmetry": 0.05, "isotope": "2H", "quadrupole_coupling_size_MHz": 0.169, "highest_NQR_line_MHz": 0.129}, "H5": {"Vzz_1e21_V_per_m2": 2.83, "asymmetry": 0.22, "isotope": "2H", "quadrupole_coupling_size_MHz": 0.196, "highest_NQR_line_MHz": 0.158}, "H6": {"Vzz_1e21_V_per_m2": 1.84, "asymmetry": 0.1, "isotope": "2H", "quadrupole_coupling_size_MHz": 0.127, "highest_NQR_line_MHz": 0.099}, "H7": {"Vzz_1e21_V_per_m2": 2.87, "asymmetry": 0.21, "isotope": "2H", "quadrupole_coupling_size_MHz": 0.199, "highest_NQR_line_MHz": 0.159}, "O": {"Vzz_1e21_V_per_m2": 13.8, "asymmetry": 0.4, "isotope": "17O", "quadrupole_coupling_size_MHz": 8.55, "highest_NQR_line_MHz": 2.49}, "N1": {"Vzz_1e21_V_per_m2": -7.58, "asymmetry": 0.59, "Vzz_axis": "at 63° to its shortest bond (to N)", "isotope": "14N", "quadrupole_coupling_size_MHz": 3.75, "highest_NQR_line_MHz": 3.36}, "N2": {"Vzz_1e21_V_per_m2": 11.3, "asymmetry": 0.88, "Vzz_axis": "towards a neighbouring N", "isotope": "14N", "quadrupole_coupling_size_MHz": 5.57, "highest_NQR_line_MHz": 5.4}, "N3": {"Vzz_1e21_V_per_m2": -8.65, "asymmetry": 0.53, "Vzz_axis": "at 53° to its shortest bond (to N)", "isotope": "14N", "quadrupole_coupling_size_MHz": 4.27, "highest_NQR_line_MHz": 3.78}, "N4": {"Vzz_1e21_V_per_m2": -7.47, "asymmetry": 0.59, "Vzz_axis": "at 41° to its shortest bond (to C)", "isotope": "14N", "quadrupole_coupling_size_MHz": 3.69, "highest_NQR_line_MHz": 3.31}, "N5": {"Vzz_1e21_V_per_m2": -8.54, "asymmetry": 0.57, "Vzz_axis": "at 53° to its shortest bond (to N)", "isotope": "14N", "quadrupole_coupling_size_MHz": 4.22, "highest_NQR_line_MHz": 3.76}, "N6": {"Vzz_1e21_V_per_m2": -8.69, "asymmetry": 0.49, "Vzz_axis": "at 40° to its shortest bond (to C)", "isotope": "14N", "quadrupole_coupling_size_MHz": 4.3, "highest_NQR_line_MHz": 3.75}, "N7": {"Vzz_1e21_V_per_m2": 6.43, "asymmetry": 0.12, "Vzz_axis": "towards a neighbouring N", "isotope": "14N", "quadrupole_coupling_size_MHz": 3.18, "highest_NQR_line_MHz": 2.48}, "N8": {"Vzz_1e21_V_per_m2": -7.23, "asymmetry": 0.55, "Vzz_axis": "at 85° to the line to its nearest atom, an H", "isotope": "14N", "quadrupole_coupling_size_MHz": 3.57, "highest_NQR_line_MHz": 3.17}, "N9": {"Vzz_1e21_V_per_m2": 8.52, "asymmetry": 0.47, "Vzz_axis": "at 51° to its shortest bond (to C)", "isotope": "14N", "quadrupole_coupling_size_MHz": 4.21, "highest_NQR_line_MHz": 3.65}}}, "ground_state": {"method": "r²SCAN+rVV10", "program": "dft", "energy_above_hull_meV_per_atom": 257, "magnetic_order": "none"}, "notes_on_the_results": {"notes": ["By Löwdin's projections, N2's p orbital along the axis of Vzz holds 1.00 electrons, and the two across it 1.54 each on average; N3's p orbital along the axis of Vzz holds 1.46 electrons, and the two across it 1.07 each on average; N6's p orbital along the axis of Vzz holds 1.54 electrons, and the two across it 1.12 each on average. These counts move charge from anions to cations, so they compare only between sites with like neighbours, and to about 0.03 electron. In our tests such counts followed large changes of a gradient, but not always those of about 10%.", "Where the asymmetry is near 1, Vzz's sign and axis say little.", "The remaining notes are on the crystal's structure and ground state.", "Its volume ends 9% smaller than in the measured structure from which it began. The calculation leaves out thermal and zero-point expansion."]}, "run_times": {"this_property": ["r²SCAN+rVV10 single point with electric field gradients (80 atoms, 56 k-points): 40 s on 16 vCPUs (Intel Xeon).", "r²SCAN+rVV10 single point (80 atoms, 56 k-points): 56 s on 16 vCPUs (Intel Xeon).", "Together these used 26 vCPU-minutes."]}}